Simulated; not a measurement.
{"material": "amorphous SiO₂/largely crystalline HfO₂ with an oxide layer of 75% Ba and 25% Yb", "family": "dipole layers between amorphous silica and largely crystalline hafnia", "design": {"dopant": "Yb", "codopant": "Ba", "share": 75}, "added_cations_1e14_per_cm2": {"Ba": 5.44, "Yb": 1.81}, "method": "Learned potentials made this structure. NEP89 quenched the two films, and PET-MAD relaxed them, and then, with every mass set to 25 u, melted the middle of the stack at 5000 K, held it at 3200 K for 4.5 ps, cooled it to 1400 K in 9 ps and then to 100 K, and relaxed it. r²SCAN in VASP at 420 eV (PAW, Γ point, dipole correction) then relaxed it for up to 12 steps, towards 0.12 eV/Å. Atoms tagged 0 stayed where the potentials put them, and those tagged 2 moved as one body. A threshold shift is the vacuum step of a blank, which is the same stack with a layer of HfO₂, less this stack's. The learned potential is poor for open 4f shells, so it melted Lu in place of Yb, and only the DFT relaxation tells the two apart. There Yb is trivalent, with its 4f electrons held in the core, so their levels are left out of the gap. Our DFT code has no PAW file of Eu, Gd or Yb with 4f in the core, so VASP calculated these cells. The undoped ones are our DFT code's.", "check_against_measurements": "This method missed its check: for six elements, differences between mean shifts were 0.32 V off, where 0.25 was allowed and predicting no change gives 0.44. That supports a large change's direction, and not its size. The other quantities are unchecked. No measured shift was compared for Ba. No measured shift was compared for Yb.", "limits": "There is no silicon channel, gate metal or fixed charge, and the layer was put at the interface by hand. The potentials have no explicit long-range electrostatics. PET-MAD's energies favour large dipoles more than r²SCAN's do, so it probably exaggerates differences between layers. The slab's free faces can set its gap. The melt's height is fixed by an assumed volume for each oxide, which the added thickness mostly repeats.", "note": "This is one small glass. Its step scatters from glass to glass by 0.6 to 1.2 V, depending on the layer, so only the mean of many is a prediction. A state's shares are of its weight inside VASP's PAW spheres, and another division would give other shares.", "zero_of_the_shifts": "The blank only adds HfO₂ to HfO₂, which should shift nothing, yet its vacuum step lies 0.26 ± 0.05 V from that of the stack with no layer, for an unknown cause. So the zero of these shifts is unsure by about that much, and those from the blank were mostly more negative than the measured ones.", "threshold_shift_of_all_cells_V": {"mean": -1.179, "standard_error": 0.086, "cells": 127, "mean_from_the_stack_with_no_layer": -0.911}, "r2SCAN": {"vacuum_step_hafnia_less_silica_eV": -0.426, "slab_gap_eV": 4.172, "highest_filled_state_shares": {"O": 0.89, "Si": 0.0, "Hf": 0.06, "Yb": 0.03, "Ba": 0.01}, "lowest_empty_state_shares": {"O": 0.54, "Si": 0.4, "Hf": 0.02, "Yb": 0.01, "Ba": 0.03}, "threshold_shift_V": -0.121, "largest_force_left_eV_per_angstrom": 0.099, "dopants": {"Ba": {"effective_coordination_number": 5.77, "oxygen_bond_angstrom": 2.752, "share_of_its_oxygens_on_Si": 0.7, "share_of_its_oxygens_on_Hf": 0.37}, "Yb": {"effective_coordination_number": 4.95, "oxygen_bond_angstrom": 2.186, "share_of_its_oxygens_on_Si": 0.82, "share_of_its_oxygens_on_Hf": 0.18}}, "Si_O_Si_bridges": 41, "oxygens_on_one_Si": 14, "O_O_bonds": 0}, "structure_from_the_learned_potentials": {"cell_angstrom": [10.5, 10.5, 30.0], "elements": "O O Si Si O O O O O Si O O O Si Si Si O O Si O Si O O Si O Si O Si O O O O O O O Si Si O Si O Si Si Si O O O Si Si O Si O O O O Si O O Si O O O O O O Si O O O O O Si O Hf O O O O Hf Hf Hf O O O O O Hf O Hf O Hf O O O O Hf Hf O O Hf O O O Hf Hf Hf O O O O Hf O O Hf O O Hf Hf O O O O O O O O Hf O Hf O O O O Hf O O O Hf Hf O Hf O O Hf O O O O O O Yb Ba O O Ba O Ba Yb Ba Ba Ba O", "tags": "01011100010100111110101100111011011000000010000101000001101110110101001122121222111121212111222212121112122211222112112212211112111212212221121211111111111111111", "positions_angstrom": [[4.548, 9.423, 6.439], [10.007, 3.649, 9.362], [1.286, 8.733, 9.048], [0.984, 2.96, 9.635], [1.26, 4.511, 16.209], [5.801, 8.238, 14.578], [8.358, 1.677, 8.609], [8.595, 7.397, 7.903], [8.01, 4.345, 7.714], [3.579, 5.127, 9.774], [7.079, 8.586, 5.95], [0.983, 2.49, 11.184], [4.397, 6.359, 8.826], [4.321, 5.8, 7.33], [4.039, 6.784, 12.269], [6.07, 8.729, 13.077], [9.109, 8.901, 10.052], [4.866, 5.49, 12.929], [8.884, 7.917, 13.361], [0.946, 1.65, 8.591], [9.313, 7.401, 9.375], [2.76, 8.645, 8.361], [5.981, 1.544, 9.854], [10.276, 1.946, 12.269], [8.089, 6.135, 5.723], [7.242, 4.876, 6.37], [5.604, 0.282, 15.62], [4.512, 2.288, 9.895], [2.892, 6.729, 13.457], [6.336, 0.711, 5.467], [3.226, 6.161, 10.992], [2.121, 4.238, 9.605], [6.229, 2.314, 7.507], [2.547, 4.074, 13.237], [4.711, 3.973, 10.032], [0.662, 1.818, 6.981], [0.393, 9.435, 6.374], [3.767, 2.085, 8.441], [6.037, 2.273, 5.909], [2.039, 2.406, 6.405], [8.977, 3.139, 8.178], [6.831, 1.205, 8.507], [10.125, 9.541, 11.159], [0.237, 0.528, 6.074], [6.647, 10.227, 7.886], [4.456, 2.57, 5.768], [3.451, 2.866, 7.024], [5.062, 0.653, 14.121], [1.895, 8.942, 5.932], [3.49, 5.165, 13.866], [9.952, 2.892, 6.896], [6.951, 3.549, 5.398], [3.434, 4.455, 7.306], [9.718, 8.455, 5.78], [8.378, 7.651, 6.315], [3.632, 1.76, 11.068], [9.238, 3.148, 12.393], [3.227, 8.516, 6.787], [10.129, 8.494, 12.414], [0.685, 1.6, 13.561], [4.919, 8.078, 12.039], [3.613, 6.975, 6.459], [2.519, 6.766, 17.11], [3.797, 5.122, 15.427], [6.135, 9.835, 6.389], [8.874, 6.226, 10.342], [0.512, 7.299, 9.225], [4.911, 2.264, 13.927], [0.296, 9.447, 7.987], [5.799, 5.492, 6.764], [2.627, 5.194, 16.643], [1.15, 9.489, 10.484], [1.497, 0.183, 23.073], [5.332, 8.937, 22.594], [1.214, 7.226, 20.921], [0.128, 0.187, 24.546], [3.976, 3.777, 20.553], [9.334, 1.933, 24.173], [1.496, 7.183, 23.072], [9.334, 8.931, 24.176], [1.366, 5.394, 19.102], [8.836, 8.883, 19.047], [9.184, 0.445, 20.318], [9.214, 7.142, 20.733], [5.377, 7.186, 24.552], [7.711, 7.202, 19.1], [8.189, 0.183, 24.601], [5.226, 5.4, 20.544], [2.609, 1.933, 22.789], [10.342, 5.457, 20.448], [3.711, 1.885, 18.877], [6.293, 9.019, 18.828], [0.129, 7.186, 24.546], [8.188, 3.684, 24.6], [4.081, 8.932, 24.177], [6.745, 7.183, 23.078], [8.057, 3.521, 17.135], [0.082, 5.439, 22.588], [2.439, 0.167, 18.987], [7.857, 1.933, 22.789], [3.522, 0.142, 13.903], [1.21, 0.194, 20.891], [7.717, 3.852, 19.01], [1.496, 3.683, 23.072], [5.015, 8.938, 20.384], [8.188, 7.182, 24.602], [5.377, 0.185, 24.55], [7.858, 5.434, 22.788], [3.958, 0.154, 20.627], [5.129, 1.871, 20.455], [7.859, 8.932, 22.79], [5.377, 3.685, 24.552], [4.081, 5.433, 24.178], [6.36, 5.386, 18.9], [1.248, 3.651, 20.992], [4.082, 1.932, 24.178], [7.637, 0.074, 19.041], [6.435, 7.206, 20.886], [0.082, 8.938, 22.589], [5.331, 5.438, 22.594], [1.062, 8.902, 18.953], [0.128, 3.684, 24.544], [2.936, 3.684, 24.6], [3.602, 8.953, 18.774], [1.061, 2.035, 18.87], [10.471, 1.928, 20.559], [6.584, 1.972, 18.991], [6.746, 0.182, 23.078], [6.446, 0.149, 20.912], [9.267, 3.541, 20.309], [8.99, 5.56, 18.846], [2.937, 0.183, 24.6], [2.313, 7.309, 19.106], [0.082, 1.938, 22.587], [2.61, 8.934, 22.786], [2.098, 0.232, 17.069], [9.333, 5.433, 24.174], [6.745, 3.684, 23.078], [5.33, 1.938, 22.594], [2.456, 3.536, 19.256], [8.15, 0.284, 17.16], [2.936, 7.183, 24.599], [10.261, 8.929, 20.475], [2.609, 5.434, 22.787], [7.483, 8.151, 12.506], [8.839, 8.726, 14.742], [6.502, 3.702, 20.956], [6.017, 10.355, 13.014], [9.725, 0.546, 11.576], [2.802, 1.943, 12.945], [7.399, 4.826, 11.873], [7.633, 7.332, 17.123], [3.937, 6.963, 20.277], [3.438, 8.923, 15.834], [3.49, 4.393, 17.775], [0.52, 5.568, 11.876], [7.256, 9.116, 16.058], [0.013, 1.445, 16.252], [5.475, 2.756, 16.554], [9.352, 5.63, 16.157], [9.111, 6.319, 13.503]]}, "structure_after_r2SCAN": {"cell_angstrom": [10.5, 10.5, 30.0], "elements": "O O Si Si O O O O O Si O O O Si Si Si O O Si O Si O O Si O Si O Si O O O O O O O Si Si O Si O Si Si Si O O O Si Si O Si O O O O Si O O Si O O O O O O Si O O O O O Si O Hf O O O O Hf Hf Hf O O O O O Hf O Hf O Hf O O O O Hf Hf O O Hf O O O Hf Hf Hf O O O O Hf O O Hf O O Hf Hf O O O O O O O O Hf O Hf O O O O Hf O O O Hf Hf O Hf O O Hf O O O O O O Yb Ba O O Ba O Ba Yb Ba Ba Ba O", "tags": "01011100010100111110101100111011011000000010000101000001101110110101001122121222111121212111222212121112122211222112112212211112111212212221121211111111111111111", "positions_angstrom": [[4.548, 9.423, 6.439], [10.003, 3.642, 9.364], [1.286, 8.733, 9.048], [0.975, 2.946, 9.648], [1.127, 4.433, 16.202], [5.746, 8.086, 14.603], [8.358, 1.677, 8.609], [8.595, 7.397, 7.903], [8.01, 4.345, 7.714], [3.568, 5.109, 9.766], [7.079, 8.586, 5.95], [0.957, 2.458, 11.19], [4.397, 6.359, 8.826], [4.321, 5.8, 7.33], [3.972, 6.715, 12.298], [6.016, 8.622, 13.118], [9.094, 8.882, 10.056], [4.783, 5.413, 12.967], [8.841, 7.886, 13.384], [0.946, 1.65, 8.591], [9.312, 7.388, 9.378], [2.76, 8.645, 8.361], [5.975, 1.544, 9.847], [10.23, 1.93, 12.272], [8.089, 6.135, 5.723], [7.242, 4.876, 6.37], [5.448, 0.11, 15.674], [4.506, 2.282, 9.9], [2.793, 6.642, 13.458], [6.336, 0.711, 5.467], [3.198, 6.12, 10.989], [2.114, 4.211, 9.6], [6.229, 2.314, 7.507], [2.48, 3.982, 13.24], [4.712, 3.966, 10.019], [0.662, 1.818, 6.981], [0.393, 9.435, 6.374], [3.767, 2.085, 8.441], [6.037, 2.273, 5.909], [2.039, 2.406, 6.405], [8.977, 3.139, 8.178], [6.831, 1.205, 8.507], [10.097, 9.526, 11.171], [0.237, 0.528, 6.074], [6.647, 10.227, 7.886], [4.456, 2.57, 5.768], [3.451, 2.866, 7.024], [4.945, 0.508, 14.169], [1.895, 8.942, 5.932], [3.399, 5.083, 13.889], [9.952, 2.892, 6.896], [6.951, 3.549, 5.398], [3.434, 4.455, 7.306], [9.718, 8.455, 5.78], [8.378, 7.651, 6.315], [3.629, 1.759, 11.077], [9.204, 3.146, 12.379], [3.227, 8.516, 6.787], [10.077, 8.497, 12.443], [0.622, 1.572, 13.571], [4.871, 7.994, 12.065], [3.613, 6.975, 6.459], [2.39, 6.67, 17.16], [3.668, 5.066, 15.455], [6.135, 9.835, 6.389], [8.868, 6.205, 10.335], [0.512, 7.299, 9.225], [4.776, 2.121, 14.012], [0.296, 9.447, 7.987], [5.799, 5.492, 6.764], [2.491, 5.107, 16.666], [1.124, 9.479, 10.492], [1.394, 0.108, 23.086], [5.229, 8.862, 22.606], [1.124, 7.155, 20.942], [0.026, 0.111, 24.558], [3.901, 3.713, 20.56], [9.231, 1.857, 24.186], [1.394, 7.108, 23.084], [9.231, 8.856, 24.188], [1.292, 5.307, 19.157], [8.725, 8.814, 19.122], [9.101, 0.39, 20.319], [9.139, 7.058, 20.751], [5.274, 7.111, 24.564], [7.636, 7.118, 19.15], [8.086, 0.107, 24.614], [5.138, 5.33, 20.574], [2.506, 1.858, 22.802], [10.254, 5.369, 20.473], [3.628, 1.804, 18.927], [6.198, 8.939, 18.85], [0.027, 7.11, 24.559], [8.086, 3.608, 24.613], [3.978, 8.856, 24.189], [6.643, 7.108, 23.09], [7.915, 3.449, 17.176], [-0.021, 5.363, 22.601], [2.354, 0.086, 19.024], [7.754, 1.858, 22.802], [3.422, -0.012, 13.865], [1.123, 0.116, 20.914], [7.615, 3.783, 19.052], [1.394, 3.608, 23.085], [4.921, 8.847, 20.398], [8.085, 7.107, 24.615], [5.274, 0.11, 24.563], [7.755, 5.359, 22.801], [3.878, 0.066, 20.634], [5.04, 1.789, 20.486], [7.757, 8.857, 22.802], [5.275, 3.61, 24.565], [3.978, 5.357, 24.191], [6.275, 5.322, 18.94], [1.156, 3.562, 21.015], [3.979, 1.856, 24.191], [7.536, -0.01, 19.087], [6.344, 7.136, 20.913], [-0.02, 8.862, 22.602], [5.228, 5.362, 22.607], [0.963, 8.823, 18.979], [0.026, 3.609, 24.557], [2.834, 3.608, 24.613], [3.495, 8.865, 18.811], [0.99, 1.944, 18.902], [10.388, 1.849, 20.584], [6.5, 1.897, 19.043], [6.643, 0.107, 23.091], [6.353, 0.07, 20.935], [9.192, 3.448, 20.298], [8.897, 5.472, 18.885], [2.834, 0.107, 24.613], [2.214, 7.236, 19.147], [-0.021, 1.862, 22.6], [2.507, 8.858, 22.798], [2.035, 0.161, 17.103], [9.23, 5.358, 24.187], [6.642, 3.608, 23.09], [5.228, 1.863, 22.607], [2.371, 3.448, 19.302], [8.035, 0.19, 17.205], [2.833, 7.107, 24.612], [10.175, 8.857, 20.502], [2.506, 5.358, 22.8], [7.43, 8.061, 12.525], [8.738, 8.689, 14.766], [6.42, 3.639, 20.977], [5.959, 10.25, 13.086], [9.686, 0.532, 11.575], [2.742, 1.843, 12.95], [7.371, 4.875, 11.898], [7.593, 7.264, 17.176], [3.853, 6.874, 20.281], [3.286, 8.817, 15.869], [3.344, 4.261, 17.767], [0.483, 5.5, 11.898], [7.146, 9.026, 16.118], [-0.077, 1.38, 16.298], [5.33, 2.591, 16.646], [9.227, 5.535, 16.198], [9.102, 6.289, 13.523]]}, "run_times": ["melt and quench of 2 cells with the learned potential PET-MAD, 64 runs (161 atoms): 2,278 to 5,481 s each on 4 vCPUs (AMD EPYC, Intel Xeon).", "r²SCAN relaxation in VASP, 127 runs (161 atoms): 1,347 to 9,140 s each on 16 vCPUs (AMD EPYC, Intel Xeon).", "HSE06 single point in VASP, 4 runs (161 atoms): 1,898 to 2,344 s each on 16 vCPUs (AMD EPYC)."]}